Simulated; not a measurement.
{"formula": "Y2Ru3Si5", "space_group": "P4/mnc", "property": "Mössbauer parameters", "of": {"nucleus": "99Ru"}, "method": {"name": "r²SCAN", "program": "dft", "known_error": "In our tests its isomer shifts missed 11 measured ones by 0.06 mm/s on average, of a range of 1.9."}, "notes": ["The parameters are for atoms at rest. Velocities are for the γ ray of 89.4 keV. The coupling is eQVzz, for the excited level's tabulated quadrupole moment Q of +231 mb (Stone, IAEA, INDC(NDS)-0833, 2021). A site's number counts its element's sites in the structure's order.", "The isomer shift is against Ru metal, from the density at the nucleus by a straight line that is fitted to the measured shifts of 11 sites. Four of those are complex ions, which we calculated in salts of our own choice. We haven't compared this nucleus's calculated couplings with measured ones.", "Where the asymmetry is near 1, the signs and Vzz's axis say little."], "caution": "The crystal's structure or ground state is in some doubt; see the notes after the results.", "values": {"sites": {"Ru1": {"isomer_shift_mm_per_s": -0.27, "quadrupole_coupling_mm_per_s": 0.29, "Vzz_1e21_V_per_m2": 3.74, "asymmetry": 0.88, "Vzz_axis": "at right angles to c (towards a neighbouring Si)"}, "Ru2": {"isomer_shift_mm_per_s": -0.33, "quadrupole_coupling_mm_per_s": -0.17, "Vzz_1e21_V_per_m2": -2.19, "asymmetry": 0.57, "Vzz_axis": "at right angles to c (towards a neighbouring Si)"}}, "mean_isomer_shift_mm_per_s": -0.31}, "structure": {"cell": {"a": 10.693, "c": 5.615}, "sites": [["Y", "8h", 0.0723, 0.2361, 0], ["Ru", "4d", 0, 0.5, 0.25], ["Ru", "8h", 0.3549, 0.625, 0], ["Si", "4e", 0, 0, 0.2586], ["Si", "8g", 0.1732, 0.6732, 0.25], ["Si", "8h", 0.1798, 0.4769, 0]], "relaxed_in": "r²SCAN", "starting_structure": "a guess, made by putting other elements into another crystal's structure, and relaxing or resizing it with learned potentials"}, "ground_state": {"method": "r²SCAN", "program": "dft", "energy_above_hull_meV_per_atom": 0, "magnetic_order": "none"}, "notes_on_the_results": {"notes": ["By Löwdin's projections, Ru1's d orbitals hold 7.52 electrons, and dxy + dx²−y² − (dxz + dyz)/2 − dz² is +0.07, with z along the axis of Vzz; Ru2's d orbitals hold 7.54 electrons, and dxy + dx²−y² − (dxz + dyz)/2 − dz² is +0.03, with z along the axis of Vzz. These counts move charge from anions to cations, so they compare only between sites with like neighbours, and to about 0.03 electron. A positive imbalance makes Vzz more positive, but uneven p orbitals, which aren't counted, often outweigh it.", "The remaining notes are on the crystal's structure and ground state.", "Learned potentials relaxed some other structures of this formula and put them higher, and DFT didn't calculate them, so one may still be lower."]}, "run_times": {"this_property": ["r²SCAN single point with electric field gradients, 2 runs (40 atoms): 21 s (80 k-points) and 28 s (160 k-points) on 16 vCPUs (Intel Xeon).", "r²SCAN single point (40 atoms, 160 k-points): 84 s on 16 vCPUs (Intel Xeon).", "Together these used 35 vCPU-minutes."]}}